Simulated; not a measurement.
{"formula": "Am6VO12", "space_group": "R-3", "property": "plasma frequency and Fermi velocity", "method": {"name": "r²SCAN", "program": "The DFT code and BoltzTraP2 26.3.1", "known_error": "In our tests on 28 metals, its plasma frequencies missed the measured ones by 13% in the median and were mostly too high, most of all in the magnets Fe and FeSn, at 1.7 and 2.6 times the measured."}, "notes": ["BoltzTraP2 interpolated the bands from 376 irreducible k-points. The sums over the Fermi surface are at 300 K, without spin–orbit coupling. The plasma frequency is Drude's, unscreened. All electrons are taken to have one mean free path λ, which isn't calculated. Correlations that make electrons heavier are left out.", "In reality an actinide's 5f bands are much changed by spin–orbit coupling and by correlation, which are left out, so these figures are only a rough guide wherever those bands reach the Fermi level.", "These are the figures of the magnetic order that is given, and can change much with that order.", "The remaining notes are on the crystal's structure and ground state.", "Nearly all the compounds of Am from which the hull is built are copies of like elements' compounds, so a missing competing phase is likelier than usual.", "A partly filled 5f shell has several states in r²SCAN, and a calculation can end in one that is up to 0.1 eV per atom above the lowest, with another gap and another ranking of the magnetic orders. In our tests against measurement, r²SCAN bound trivalent americium too weakly, by about 0.8 eV for each Am atom, and tetravalent by 0.4. So it can make americium divalent where it really isn't.", "The ground state's moments on americium are the spins alone, without the orbital moments that spin–orbit coupling brings. In trivalent americium, the usual kind, the orbital moment cancels the spin, so americium may really have no moment.", "r²SCAN puts the filled 5f levels of americium too high and the empty ones too low, which can close a gap, and then makes its magnetic order unreliable.", "Without a U, r²SCAN can turn an insulating oxide or halide with moments into a metal.", "r²SCAN can give a metal moments that are too large, or that the real one lacks, and can choose the wrong order."], "caution": "The crystal's structure or ground state is in some doubt; see the notes after the results.", "values": {"plasma_frequency_eV": 0.69, "rms_fermi_velocity_1e5_m_per_s": 0.72, "resistivity_times_mean_free_path_1e-16_ohm_m2": 81.3, "lowest_plasma_frequency_eV": 0.67, "highest_plasma_frequency_eV": 0.72, "resistivity_times_mean_free_path_along_best_axis_1e-16_ohm_m2": 79.1, "resistivity_times_mean_free_path_along_worst_axis_1e-16_ohm_m2": 82.4, "spin_polarisation_of_current_percent": 100}, "structure": {"cell": {"a": 9.872, "c": 9.509}, "sites": [["Am", "18f", 0.052, 0.2597, 0.6579], ["V", "3a", 0, 0, 0], ["O", "18f", 0.035, 0.2264, 0.4024], ["O", "18f", 0.0423, 0.1862, 0.894]], "relaxed_in": "r²SCAN", "starting_structure": "a guess, made by putting other elements into a known structure and scaling its cell"}, "ground_state": {"method": "r²SCAN", "program": "dft", "energy_above_hull_meV_per_atom": 22, "magnetic_order": "ferromagnetic"}, "notes_on_the_results": {"notes": ["The plasma frequency is 0.67 eV in the ab plane and 0.72 along c, with a root mean square of 0.69.", "The resistivity times λ is 82.4 × 10⁻¹⁶ Ω m² in the ab plane and 79.1 along c, with a harmonic mean of 81.3.", "The mean plasma frequency is 0.69 eV for the majority spin and 0.00 eV for the minority spin, which add in squares. In these sums the two spins have 0.49 and 0.00 states per eV and atom. With one relaxation time, the current's spin polarisation is 100%, in favour of the majority spin.", "The remaining notes are on the crystal's structure and ground state.", "The V ions lie on a symmetry axis and, by a rough count from the net moment, may have their d level partly filled, and no run started from a Jahn–Teller distortion that alternates from ion to ion. So r²SCAN could have missed a gap that needs such a distortion, or an order of the orbitals or charges.", "Spin–orbit coupling takes the ground state's density of states at the Fermi level from 0.49 to 0.61 per eV per atom."]}, "run_times": {"this_property": ["r²SCAN single point with band energies, 6 runs (19 atoms, 324 k-points, spin-polarised): from 77 s (bands at 50 k-points) to 3.0 min (bands at 320 k-points) on 16 vCPUs (Intel Xeon), summing to 13 min.", "BoltzTraP2, band interpolation and Boltzmann transport, 3 runs (19 atoms, 13 bands): from 5 s (50 irreducible k-points) to 5 s (376 irreducible k-points) on 4 vCPUs (AMD EPYC), summing to 15 s.", "Together these used 3.5 vCPU-hours."]}}